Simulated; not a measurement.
{"formula": "Ag2CdSiTeSe3", "space_group": "Cm", "property": "point defect", "of": {"defect": "Li on Cd's site"}, "method": {"name": "HSE06 supercell at one k-point, with the atoms held where r²SCAN+rVV10 left them after a search in PBEsol, and corrected for its size", "program": "VASP 6.6.1, with our DFT code for the band gap and the permittivities, and pydefect 0.10.1 for the correction"}, "notes": ["Charges from +1 to −1 were calculated, in a supercell of 48 atoms whose images lie 11.1 Å apart. There, at one mean-value k-point, away from Γ, VASP relaxed eight defect structures with PBEsol, and then, with r²SCAN+rVV10, the best at each charge that the defect held. A relaxation stops, often at its first step in the second functional, once it is predicted to gain under 4 meV more in the first or 8 meV in the second, and that gain is counted. One that runs out of steps may have up to 50 meV left. The size correction (after Kumagai and Oba) uses a static permittivity of 9.7 to 11.2 by axis.", "The remaining notes are on the crystal's structure and ground state.", "r²SCAN+rVV10 puts Cu's and Ag's filled d levels too high, so such a compound's gap is typically 0.6 to 1.1 eV too narrow, and can close."], "caution": "Some of these results are doubtful; see the notes after them.", "structure": {"cell": {"a": 8.453, "b": 8.272, "c": 7.328, "beta": 124.04}, "sites": [["Ag", "4b", 0, 0.2284, 0], ["Cd", "2a", 0.4725, 0, 0.4823], ["Si", "2a", 0.965, 0, 0.4795], ["Te", "2a", 0.3234, 0, 0.7419], ["Se", "2a", 0.8543, 0, 0.7006], ["Se", "4b", 0.3675, 0.2787, 0.2518]], "relaxed_in": "r²SCAN+rVV10", "starting_structure": "a calculated one from the Open Quantum Materials Database"}, "values": {"stable_charges": null, "transition_levels": null}, "ground_state": {"method": "r²SCAN+rVV10", "program": "our DFT code", "energy_above_hull_meV_per_atom": 62, "magnetic_order": "none"}, "notes_on_the_results": {"notes": ["VASP then ran HSE06 on two of the defect's structures and on the perfect cell, with the atoms held. Those are the states that were stable in r²SCAN or might become so, and the hybrid hasn't tested any other charge. The valence-band top is the perfect cell's highest level, moved by r²SCAN's step from its k-point to the true top, and the gap of 1.2 eV is HSE06's by our DFT code. These values leave out spin–orbit coupling, which hardly changes the ground state's gap.", "Its levels in HSE06 aren't settled, since not every run finished soundly.", "Counting from the valence-band top, the study from r²SCAN+rVV10's energies, in the same gap, has (0/−1) not settled.", "These further numbers aren't settled. HSE06 has only a state at a charge of −1, and so no level."], "on_the_method": {"known_error": "Only two deep acceptors' levels were checked, which were 0.06 and 0.13 eV deeper than measured."}}, "run_times": {"this_property": ["Our DFT code, r²SCAN single point, 2 runs (8 atoms): 11 s (45 k-points) and 22 s (180 k-points) on 4 vCPUs (AMD EPYC).", "Our DFT code, r²SCAN single point with band energies (8 atoms, 120 k-points, bands at 195 k-points): 22 s on 16 vCPUs (AMD EPYC).", "Our DFT code, r²SCAN single point with band energies, 2 runs (8 atoms, 120 k-points, bands at 15 k-points): 28 to 32 s each on 4 vCPUs (Intel Xeon).", "Our DFT code, HSE06 single point with band energies (8 atoms, 75 k-points, bands at 1 k-point): 80 s on 16 vCPUs (AMD EPYC).", "Our DFT code, r²SCAN single point with band energies (8 atoms, 100 k-points, bands at 4 k-points): 17 s on 4 vCPUs (AMD EPYC).", "Our DFT code, r²SCAN DFPT Γ-point phonons, permittivity and Born charges with their ground state (8 atoms, 180 k-points, further k-points of its own for the field's response): 2.6 min on 16 vCPUs (AMD EPYC).", "pydefect, finite-size charge corrections, 15 runs: 1 to 3 s each on 4 vCPUs (AMD EPYC), summing to 34 s.", "Its runs, timed or not, include those on the perfect crystal, and the semilocal search for the defect's structures."]}}